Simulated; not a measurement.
{"formula": "Mg2IrCu", "space_group": "Fm-3m", "property": "Bader charges", "method": {"name": "r²SCAN, with Bader's analysis of the density", "program": "our DFT code", "known_error": "In our tests on over 100 crystals, our DFT code's and VASP's mean charges of an element differed by 0.01 e in the median, and by about 0.3 e at most, in perchlorates, where our DFT code's match a calculation with all the electrons."}, "notes": ["A Bader charge is not an oxidation state: in a salt it's usually smaller, and in an alloy it also counts how the atoms share the space.", "Our own script averages the atoms' charges, and gives any maximum of the density on a bond between two like atoms of a non-metal or metalloid to those atoms.", "Electrons between the atoms, as in an electride, count as an atom's unless the density has a maximum there.", "The values leave out spin–orbit coupling."], "structure": {"cell": {"a": 6.189}, "sites": [["Mg", "8c", 0.25, 0.25, 0.25], ["Ir", "4a", 0, 0, 0], ["Cu", "4b", 0.5, 0.5, 0.5]], "relaxed_in": "r²SCAN", "starting_structure": "a calculated one from the Open Quantum Materials Database"}, "values": {"mean_charges_e": {"Mg": 1.59, "Ir": -2.51, "Cu": -0.68}, "mean_basin_volumes_Å3": {"Mg": 5.2, "Ir": 31.0, "Cu": 17.9}}, "ground_state": {"method": "r²SCAN", "program": "our DFT code", "energy_above_hull_meV_per_atom": 34, "magnetic_order": "none"}, "notes_on_the_results": {"notes": ["The remaining notes are on the crystal's structure and ground state.", "The crystal's relaxation began in space group Pmmn with 8 atoms in the primitive cell, and ended within 0.03 Å of the higher symmetry of space group Fm-3m."]}, "run_times": {"this_property": ["Our DFT code, r²SCAN single point with Bader charges (4 atoms, 15×15×15 k-mesh): 32 s on 4 vCPUs (Intel Xeon)."]}}